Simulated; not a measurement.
{"formula": "In2AsP", "space_group": "P-4m2", "property": "point defect", "of": {"defect": "O on As's site"}, "method": {"name": "r²SCAN+rVV10 supercell at one k-point, searched from several starting structures in PBEsol, corrected for its size, and set against HSE06's band edges", "program": "VASP 6.6.1, with our DFT code for the band edges and the permittivity, and pydefect 0.10.1 for the correction", "known_error": "Twenty donors' levels were 0.15 eV from measured ones on average, but the seven deeper than 0.1 eV were 0.4 off and the worst 1.4; formation energies were 0.5 eV off for Schottky and Frenkel pairs, nearly all in halides, and a like calculation of neutral oxygen vacancies was 0.8 eV off."}, "notes": ["Charges from +1 to −1 were calculated, in a supercell of 48 atoms whose images lie 11.2 Å apart. There, at one mean-value k-point, away from Γ, VASP relaxed seven defect structures with PBEsol, and then, with r²SCAN+rVV10, the best at each charge that the defect held. A relaxation stops, often at its first step in the second functional, once it is predicted to gain under 4 meV more in the first or 8 meV in the second, and that gain is counted. One that runs out of steps may have up to 50 meV left. The size correction (after Kumagai and Oba) uses a static permittivity of 13.9 to 14.0 by axis.", "O₂ is taken as no richer than at 1000 K and 1 bar, and all else is at 0 K.", "Only the nearest neighbours are listed, so longer bonds may be left out."], "caution": "Some of these results are doubtful; see the notes after them.", "structure": {"cell": {"a": 4.231, "c": 5.98}, "sites": [["In", "2g", 0, 0.5, 0.2578], ["As", "1a", 0, 0, 0], ["P", "1c", 0.5, 0.5, 0.5]], "relaxed_in": "r²SCAN+rVV10", "starting_structure": "a calculated one from the Materials Project"}, "values": {"host_band_gap_eV": 0.88, "stable_charges": [1, 0], "transition_levels": [{"charges": "+1/0", "above_valence_band_eV": 0.83, "below_conduction_band_eV": 0.05}], "formation_energy_with_fermi_level_at_valence_band_top_eV": {"+1": 1.01, "0": 1.84, "-1": 2.96}, "formation_energy_with_fermi_level_in_mid_gap_eV": 1.45, "growth_for_these_energies": {"favours_the_defect": "most", "chemical_potentials_from_elements_at_0_K_eV": {"O": -3.3, "As": -0.72}, "in_equilibrium_with": ["elemental In", "solid InP from the Materials Project", "solid In₂O(PO₄) from the Materials Project"]}, "unpaired_electrons": {"+1": 0, "0": 1}}, "ground_state": {"method": "r²SCAN+rVV10", "program": "our DFT code", "energy_above_hull_meV_per_atom": 5, "magnetic_order": "none"}, "notes_on_the_results": {"notes": ["Aligned by the mean electrostatic potential, HSE06's valence-band top lies 0.18 eV below r²SCAN+rVV10's, and its conduction-band bottom 0.13 eV above r²SCAN+rVV10's, whose gap is 0.57 eV with the supercell's settings. Unless it is said below, a deep level stays put while those edges move, so its depth changes by that edge's shift.", "No negative state was found to be stable in the gap (though the crossing (0/−1) lies only 0.24 eV inside the conduction band).", "At a charge of +1, it has 4 In at 2.34 Å, where As had 4 In at 2.62 Å. At a charge of 0, with one unpaired electron and 42% of the atoms' spin on four In and one P, it has 4 In at 2.30 Å, where As had 4 In at 2.62 Å.", "These energies put the crystal 5 meV per atom above its competing phases of other formulas, which is within the functional's error, so it is taken as level with them, which narrows the chemical potentials' range or fixes them.", "Another form of this crystal is 3 meV per atom lower, so this one may be unstable to a distortion that this supercell can't hold.", "The remaining notes are on the crystal's structure and ground state.", "At its size, the gap in r²SCAN+rVV10 is typically 20 to 40% too narrow, by our tests, and can be under half the real one."]}, "run_times": {"this_property": ["Our DFT code, r²SCAN single point, 2 runs (4 atoms): 4 s (96 k-points) and 6 s (392 k-points) on 4 vCPUs (AMD EPYC).", "Our DFT code, r²SCAN single point with band energies, 3 runs (4 atoms): from 6 s (216 k-points, bands at 3 k-points) to 10 s (216 k-points, bands at 123 k-points) on 4 vCPUs (AMD EPYC), summing to 22 s.", "Our DFT code, HSE06 single point (4 atoms, 245 k-points): 21 s on 16 vCPUs (AMD EPYC).", "Our DFT code, r²SCAN DFPT Γ-point phonons, permittivity and Born charges with their ground state (4 atoms, 392 k-points, further k-points of its own for the field's response): 32 s on 16 vCPUs (AMD EPYC).", "pydefect, finite-size charge corrections, 7 runs: 2 to 3 s each on 4 vCPUs (AMD EPYC), summing to 15 s.", "Its runs, timed or not, include those on the perfect crystal, and any on an element, but not those behind its hull of competing phases."]}}